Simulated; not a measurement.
{"formula": "PbVO2(SeO3)F", "space_group": "Pbca", "property": "the band gap in LAK, TASK, mTASK or HLE17, semilocal stand-ins for a hybrid", "method": {"name": "a meta-GGA made for gaps, starting from the crystal as relaxed in r²SCAN", "program": "VASP 6.6.1", "settings": {"functional": "TASK"}, "run_in": "TASK", "in_general": "Each meta-GGA is self-consistent on the ground state's structure and magnetic order, without spin–orbit coupling. Against measured gaps, our mean signed errors for s–p semiconductors and for insulators over 4.5 eV were: TASK +0.1 and −0.5 eV, mTASK +0.4 and +0.5, LAK −0.2 and −2.4, HLE17 −0.3 and −1.7, and r²SCAN −0.6 and −2.5. All were low for oxides with empty d shells, and TASK averaged −0.7 in oxides and fluorides. VASP gives the levels, and our own scripts find the band edges. Any check in GPAW calls Libxc through a wrapper of our own for LAK and HLE17, and makes some of its PAW files afresh.", "caveats": ["With Tl, Pb or Bi, TASK's gaps lay 0.9 eV over the measured ones on average in our 15 tests, partly for want of spin–orbit coupling."]}, "notes": ["With Tl, Pb or Bi, TASK's gaps lay 0.9 eV over the measured ones on average in our 15 tests, partly for want of spin–orbit coupling."], "values": {"band_gap_in_TASK_in_eV": 3.37, "excess_of_the_least_direct_gap_over_the_band_gap_in_TASK_in_eV": 0}, "structure": {"cell": {"a": 8.159, "b": 12.974, "c": 9.848}, "sites": [["Pb", "8c", 0.1463, 0.1744, 0.2387], ["V", "8c", 0.0821, 0.5969, 0.9492], ["Se", "8c", 0.1733, 0.5884, 0.5517], ["O", "8c", 0.0463, 0.016, 0.3732], ["O", "8c", 0.1323, 0.6074, 0.3873], ["O", "8c", 0.139, 0.1515, 0.5669], ["O", "8c", 0.1766, 0.6676, 0.8386], ["O", "8c", 0.2313, 0.0409, 0.055], ["F", "8c", 0.0974, 0.7011, 0.0999]], "relaxed_in": "r²SCAN", "starting_structure": "a measured one from the Crystallography Open Database"}, "notes_on_the_results": {"notes": ["Band gap in TASK, by VASP, on the structure that r²SCAN gave: 3.37 eV, direct, at Γ.", "Band gap in r²SCAN itself, by our DFT code in the ground state: 3.01 eV, direct, at Γ."]}, "run_times": {"this_calculation": ["VASP, TASK ground state and band-edge search (72 atoms, 12 k-points): 5.3 h on 16 vCPUs (Intel Xeon)."]}}